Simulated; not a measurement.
{"formula": "Ba3NbAs3O", "space_group": "Pnma", "property": "large polarons", "method": {"name": "r²SCAN+rVV10, by Fröhlich's model and Feynman's solution of it, from the band masses, the Born charges and the vibrations at Γ, with the response to a field in r²SCAN", "program": "dft", "known_error": "In our tests on six simple semiconductors and halides, the electrons' coupling lay within 20% of the value that follows from measurements in five (listed by Devreese, arXiv:cond-mat/0004497) and was half of it in CuCl (whose measured phonon we took from memory), and holes, edges of d or f bands and compounds of Pb, Bi or Po weren't tested."}, "notes": ["Spin–orbit coupling is left out. Where an edge is made of the levels of As, other than s levels, it can change that carrier's mass severalfold, and the other values change with the mass.", "Masses are in electron masses, at the polar phonons' energy from each band edge, and α is the Fröhlich coupling. The model leaves out short-range forces, which can trap a carrier whatever its α.", "Here k is in the reciprocal vectors of the cell that is given.", "The remaining notes are on the crystal's structure and ground state.", "The gap in r²SCAN+rVV10 is typically 20 to 30% too narrow, by our tests."], "caution": "Some of these results are doubtful; see the notes after them.", "structure": {"cell": {"a": 6.746, "b": 11.124, "c": 13.497}, "sites": [["Ba", "4c", 0.2232, 0.25, 0.1265], ["Ba", "8d", 0.2438, 0.5461, 0.3683], ["Nb", "4c", 0.1607, 0.25, 0.5454], ["As", "4c", 0.2241, 0.25, 0.3659], ["As", "8d", 0.2361, 0.5553, 0.117], ["O", "4c", 0.3838, 0.25, 0.9463]], "relaxed_in": "r²SCAN+rVV10", "starting_structure": "a calculated one from the Materials Project"}, "values": {"electron_frohlich_coupling": null, "electron_polaron_binding_meV": null, "electron_polaron_mass_m_e": null, "hole_frohlich_coupling": 2.01, "hole_polaron_binding_meV": 43, "hole_polaron_mass_m_e": 1.4, "mean_longitudinal_polar_phonon_meV": 21}, "ground_state": {"method": "r²SCAN+rVV10", "program": "dft", "energy_above_hull_meV_per_atom": 0, "magnetic_order": "none"}, "notes_on_the_results": {"notes": ["ε∞ is 7.01 and ε₀ is 13.7, and 1/ε∞ − 1/ε₀, as a mean over directions, is 0.0697. The longitudinal polar modes that screen most lie between 13 and 44 meV. One mean stands for them only roughly.", "Electrons, at a point near k = (0, 0.39, 0.24): the conductivity mass is 0.76, and α uses ⟨√m⟩² = 0.72. Summed over the polar modes, α is 1.56, and with a mean phonon of 21 meV the length √(ħ/2mω) is 16.0 Å. The polaron is bound by 33.2 meV, and its mass is 1.0. None of these numbers for the electrons counts as a value, since in r²SCAN+rVV10 another valley, or a flat stretch of the band, lies within 0.05 eV of their edge, and the model leaves that out.", "Holes, at Γ: the conductivity mass is 0.84, and α uses ⟨√m⟩² = 1.2. Summed over the polar modes, α is 2.01, and with a mean phonon of 21 meV the length √(ħ/2mω) is 12.4 Å. The polaron is bound by 42.9 meV, and its mass is 1.4. With the band's anisotropy, the coupling adds to the polaron's mass, to first order, as α = 2.66 would in a round band. By direction and band, the masses run from about 0.47 to 7.2 or more, so one mass stands for them only roughly.", "Each band within 0.12 eV of an edge is calculated out to 0.4 Å⁻¹ from it, and interpolated smoothly between the calculated directions. The conductivity mass is from the carriers' mean squared speed in those bands, by Boltzmann's weights. Their kT is set to two fifths of the phonons' energy, so that a parabolic band's current would be carried at that energy.", "For the coupling and the range of masses, a band is taken as a parabola in each direction, which understates α and the polaron's mass where it flattens further out. Where it doesn't reach the phonons' energy, the parabola is fitted where it comes nearest to that, and is rough. In the coupling, a split-off band counts by its Boltzmann factor at 300 K, or is left out if it's over 0.04 eV away and flat in some direction. A polaron's mass is the conductivity mass times the factor that Feynman's whole solution gives for the ellipsoid that best fits its band.", "The lowest vibration at Γ, at 17 cm⁻¹, is too near zero to tell whether the crystal would distort.", "With so narrow a calculated gap, ε∞ and a light band's mass can be far off, and the polarons' values with them."]}, "run_times": {"this_property": ["r²SCAN+rVV10 finite-difference Γ-point phonons with their ground state (32 atoms, 24 k-points): 9.3 min on 16 vCPUs (AMD EPYC).", "r²SCAN DFPT permittivity and Born charges with their ground state (32 atoms, 24 k-points, further k-points of its own for the field's response): 79 s on 16 vCPUs (AMD EPYC).", "r²SCAN+rVV10 single point with band energies, 2 runs (32 atoms, 8 k-points): 44 s (bands at 56 k-points) and 93 s (bands at 203 k-points) on 16 vCPUs (AMD EPYC).", "r²SCAN+rVV10 single point with band energies (32 atoms, 8 k-points, bands at 169 k-points): 5.1 min on 16 vCPUs (Intel Xeon).", "Together these used 4.8 vCPU-hours."]}}